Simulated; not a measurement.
{"formula": "BaSi7P10", "space_group": "P1", "property": "band gap under pressure", "method": {"name": "r²SCAN, from cells of slightly less and more volume with the shape and atoms relaxed, at 0 K", "program": "dft", "known_error": "In our tests of r²SCAN on nine mostly stiff crystals without moments, the gap's dE/d ln V was on average 1.0 eV from the measured one and its dE/dP 7 meV per GPa, though a soft crystal's error per GPa can be many times that."}, "values": {"gap_slope_with_pressure_meV_per_GPa": -48.1, "gap_slope_with_log_volume_eV": 2.83, "least_direct_gap_slope_with_log_volume_eV": 3.08, "hydrostatic_bulk_modulus_GPa": 58.9}, "structure": {"cell": {"a": 6.218, "b": 8.157, "c": 8.203, "alpha": 106.8, "beta": 98.75, "gamma": 105.32}, "sites": [["Ba", "1a", -0.002, 0.0011, 0.0004], ["Si", "1a", 0.0407, 0.825, 0.4482], ["Si", "1a", 0.2354, 0.586, 0.0878], ["Si", "1a", 0.4145, 0.2986, 0.7394], ["Si", "1a", 0.4861, 0.6427, 0.5236], ["Si", "1a", 0.5692, 0.0114, 0.3634], ["Si", "1a", 0.6651, 0.3833, 0.1722], ["Si", "1a", 0.9463, 0.4645, 0.6196], ["P", "1a", 0.1008, 0.3566, 0.8182], ["P", "1a", 0.2087, 0.7265, 0.6459], ["P", "1a", 0.2784, 0.092, 0.4575], ["P", "1a", 0.3527, 0.4327, 0.2535], ["P", "1a", 0.4493, 0.8453, 0.0837], ["P", "1a", 0.5436, 0.1678, 0.9136], ["P", "1a", 0.6659, 0.554, 0.7262], ["P", "1a", 0.7554, 0.9069, 0.5576], ["P", "1a", 0.8352, 0.255, 0.3486], ["P", "1a", 0.9178, 0.6393, 0.1659]], "relaxed_in": "r²SCAN", "starting_structure": "a calculated one from the Open Quantum Materials Database"}, "ground_state": {"method": "r²SCAN", "program": "dft", "energy_above_hull_meV_per_atom": 0, "band_gap_eV": 1.01, "magnetic_order": "none"}, "notes_on_the_results": {"notes": ["With 2% less and more volume (steps of 0.02 in ln V), and the shape and atoms relaxed, the pressure changes by +1.22 and −1.13 GPa, which is a bulk modulus of 58.9 GPa. Each 1% of volume changes a by 0.28%, b by 0.35% and c by 0.39%, and the angles too.", "The r²SCAN gap changes by −58 meV when squeezed and by +55 meV when stretched, so dE/d ln V is 2.83 eV and dE/dP is −48.1 meV per GPa.", "The least direct gap changes by −63 meV when squeezed and by +60 meV when stretched, so its dE/d ln V is 3.08 eV and its dE/dP is −52.3 meV per GPa.", "The remaining notes are on the crystal's structure and ground state.", "At its size, the gap in r²SCAN is typically 20 to 40% too narrow, by our tests, and can be under half the real one."]}, "run_times": {"this_property": ["r²SCAN relaxation in a fixed cell, 9 runs (18 atoms, 120 k-points): from 24 s (3 steps) to 83 s (5 steps) on 16 vCPUs, summing to 6.5 min.", "r²SCAN single point with band energies, 3 runs (18 atoms, bands at 77 k-points): from 11 s (36 k-points) to 22 s (80 k-points) on 16 vCPUs (AMD EPYC), summing to 47 s.", "Together these used 1.9 vCPU-hours."]}}